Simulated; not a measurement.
{"formula": "SrNb2V2O11", "space_group": "Cm", "property": "infrared spectrum", "method": {"name": "r²SCAN, from the harmonic vibrations at Γ and the Born charges", "program": "dft", "known_error": "In our tests of r²SCAN on 200 measured infrared and Raman lines of 41 crystals, half of the frequencies were within 1.6% and nine in ten within 7%, soft ones worst, but no intensity was compared with a measurement."}, "notes": ["By symmetry, the optical modes are 27A′ + 18A″, seen in both Raman and infrared spectra.", "Only a few kinds of bond are examined in naming a mode's motion, so it may also stretch others.", "The lines are at their harmonic, transverse frequencies, and a negative one is imaginary. Stability away from Γ wasn't calculated. Intensities are areas, averaged over directions and for a mole of the formula as it's written. A relative one has the largest as 100. Brackets give the direction of the field that is absorbed. Only the main shares of the kinetic energy are given.", "The remaining notes are on the crystal's structure and ground state.", "In our tests on thirteen oxides of pentavalent V, the gap in r²SCAN was from 13% narrower than the measured one to 30% wider, and more often wider."], "caution": "Some of these results are doubtful; see the notes after them.", "structure": {"cell": {"a": 9.526, "b": 5.552, "c": 9.504, "beta": 109.22}, "sites": [["Sr", "2a", 0, 0, 0], ["Nb", "2a", 0.0863, 0, 0.3896], ["Nb", "2a", 0.8271, 0, 0.6116], ["V", "2a", 0.3659, 0, 0.185], ["V", "2a", 0.5735, 0, 0.8157], ["O", "2a", 0.2326, 0, 0.2714], ["O", "2a", 0.2718, 0, 1.0063], ["O", "2a", 0.5986, 0, -0.0057], ["O", "2a", 0.7466, 0, 0.7896], ["O", "2a", 0.9269, 0, 0.4687], ["O", "4b", 0.192, 0.2505, 0.5164], ["O", "4b", 0.4745, 0.2593, 0.2262], ["O", "4b", 0.4743, 0.2592, 0.7445]], "relaxed_in": "r²SCAN", "starting_structure": "a calculated one from the Open Quantum Materials Database"}, "values": {"infrared_active_lines": 45, "strongest_line_cm-1": null, "as_calculated_for_the_unstable_structure": {"strongest_line_cm-1": 536, "its_intensity_km_per_mol": 4626, "total_intensity_km_per_mol": 33157, "highest_polar_longitudinal_frequency_cm-1": 1013, "lines": [{"frequency_cm-1": -41, "symmetry": "A″ (∥ b)", "relative_intensity": 0, "raman_active": true, "kinetic_energy": "O 50%, Sr 42%"}, {"frequency_cm-1": 46, "symmetry": "A″ (∥ b)", "relative_intensity": 5, "raman_active": true, "kinetic_energy": "O 87%"}, {"frequency_cm-1": 71, "symmetry": "A″ (∥ b)", "relative_intensity": 35, "raman_active": true, "kinetic_energy": "O 56%, Nb 27%"}, {"frequency_cm-1": 74, "symmetry": "A′ (⊥ b)", "relative_intensity": 34, "raman_active": true, "kinetic_energy": "Nb 44%, O 28%, Sr 25%"}, {"frequency_cm-1": 85, "symmetry": "A′ (⊥ b)", "relative_intensity": 0, "raman_active": true, "kinetic_energy": "O 53%, Sr 18%, Nb 15%"}, {"frequency_cm-1": 120, "symmetry": "A′ (⊥ b)", "relative_intensity": 5, "raman_active": true, "kinetic_energy": "O 56%, V 20%, Sr 18%"}, {"frequency_cm-1": 123, "symmetry": "A″ (∥ b)", "relative_intensity": 11, "raman_active": true, "kinetic_energy": "O 80%", "motion": "turns VO₄ groups"}, {"frequency_cm-1": 125, "symmetry": "A″ (∥ b)", "relative_intensity": 0, "raman_active": true, "kinetic_energy": "O 79%, V 16%"}, {"frequency_cm-1": 142, "symmetry": "A″ (∥ b)", "relative_intensity": 36, "raman_active": true, "kinetic_energy": "O 73%"}, {"frequency_cm-1": 148, "symmetry": "A″ (∥ b)", "relative_intensity": 11, "raman_active": true, "kinetic_energy": "O 86%"}, {"frequency_cm-1": 149, "symmetry": "A′ (⊥ b)", "relative_intensity": 56, "raman_active": true, "kinetic_energy": "O 41%, Sr 36%"}, {"frequency_cm-1": 160, "symmetry": "A′ (⊥ b)", "relative_intensity": 6, "raman_active": true, "kinetic_energy": "Sr 56%, O 27%, V 16%"}, {"frequency_cm-1": 175, "symmetry": "A″ (∥ b)", "relative_intensity": 0, "raman_active": true, "kinetic_energy": "O 89%"}, {"frequency_cm-1": 192, "symmetry": "A′ (⊥ b)", "relative_intensity": 0, "raman_active": true, "kinetic_energy": "O 89%", "motion": "turns VO₄ groups"}, {"frequency_cm-1": 203, "symmetry": "A″ (∥ b)", "relative_intensity": 0, "raman_active": true, "kinetic_energy": "O 94%", "motion": "turns VO₄ groups"}, {"frequency_cm-1": 217, "symmetry": "A′ (⊥ b)", "relative_intensity": 3, "raman_active": true, "kinetic_energy": "O 74%"}, {"frequency_cm-1": 224, "symmetry": "A′ (⊥ b)", "relative_intensity": 2, "raman_active": true, "kinetic_energy": "O 53%, V 43%", "motion": "shifts VO₄ groups"}, {"frequency_cm-1": 246, "symmetry": "A′ (⊥ b)", "relative_intensity": 6, "raman_active": true, "kinetic_energy": "O 49%, Nb 30%, V 20%"}, {"frequency_cm-1": 257, "symmetry": "A″ (∥ b)", "relative_intensity": 8, "raman_active": true, "kinetic_energy": "O 79%, Nb 17%"}, {"frequency_cm-1": 263, "symmetry": "A′ (⊥ b)", "relative_intensity": 7, "raman_active": true, "kinetic_energy": "O 53%, Nb 33%"}, {"frequency_cm-1": 300, "symmetry": "A′ (⊥ b)", "relative_intensity": 7, "raman_active": true, "kinetic_energy": "O 51%, Nb 43%"}, {"frequency_cm-1": 324, "symmetry": "A″ (∥ b)", "relative_intensity": 0, "raman_active": true, "kinetic_energy": "Nb 62%, O 37%"}, {"frequency_cm-1": 329, "symmetry": "A′ (⊥ b)", "relative_intensity": 6, "raman_active": true, "kinetic_energy": "Nb 49%, O 40%"}, {"frequency_cm-1": 346, "symmetry": "A′ (⊥ b)", "relative_intensity": 0, "raman_active": true, "kinetic_energy": "O 96%", "motion": "bends VO₄ groups"}, {"frequency_cm-1": 346, "symmetry": "A″ (∥ b)", "relative_intensity": 0, "raman_active": true, "kinetic_energy": "O 93%", "motion": "bends VO₄ groups"}, {"frequency_cm-1": 364, "symmetry": "A′ (⊥ b)", "relative_intensity": 15, "raman_active": true, "kinetic_energy": "O 72%, Nb 21%"}, {"frequency_cm-1": 382, "symmetry": "A′ (⊥ b)", "relative_intensity": 5, "raman_active": true, "kinetic_energy": "O 89%", "motion": "bends VO₄ groups"}, {"frequency_cm-1": 382, "symmetry": "A″ (∥ b)", "relative_intensity": 0, "raman_active": true, "kinetic_energy": "O 91%"}, {"frequency_cm-1": 410, "symmetry": "A′ (⊥ b)", "relative_intensity": 0, "raman_active": true, "kinetic_energy": "O 77%, V 16%", "motion": "bends VO₄ groups"}, {"frequency_cm-1": 412, "symmetry": "A″ (∥ b)", "relative_intensity": 4, "raman_active": true, "kinetic_energy": "O 74%, V 25%", "motion": "bends VO₄ groups"}, {"frequency_cm-1": 415, "symmetry": "A′ (⊥ b)", "relative_intensity": 0, "raman_active": true, "kinetic_energy": "O 79%, V 16%", "motion": "bends VO₄ groups"}, {"frequency_cm-1": 422, "symmetry": "A″ (∥ b)", "relative_intensity": 0, "raman_active": true, "kinetic_energy": "O 77%, V 22%", "motion": "bends VO₄ groups"}, {"frequency_cm-1": 432, "symmetry": "A′ (⊥ b)", "relative_intensity": 2, "raman_active": true, "kinetic_energy": "O 84%, V 15%", "motion": "bends VO₄ groups"}, {"frequency_cm-1": 455, "symmetry": "A′ (⊥ b)", "relative_intensity": 0, "raman_active": true, "kinetic_energy": "O 69%, Nb 31%"}, {"frequency_cm-1": 536, "symmetry": "A″ (∥ b)", "relative_intensity": 100, "raman_active": true, "kinetic_energy": "O 96%", "motion": "stretches Nb–O"}, {"frequency_cm-1": 547, "symmetry": "A′ (⊥ b)", "relative_intensity": 96, "raman_active": true, "kinetic_energy": "O 97%", "motion": "stretches Nb–O"}, {"frequency_cm-1": 700, "symmetry": "A″ (∥ b)", "relative_intensity": 52, "raman_active": true, "kinetic_energy": "O 63%, V 36%", "motion": "stretches V–O antisymmetrically"}, {"frequency_cm-1": 703, "symmetry": "A′ (⊥ b)", "relative_intensity": 36, "raman_active": true, "kinetic_energy": "O 64%, V 34%", "motion": "stretches V–O antisymmetrically"}, {"frequency_cm-1": 713, "symmetry": "A″ (∥ b)", "relative_intensity": 23, "raman_active": true, "kinetic_energy": "O 64%, V 35%", "motion": "stretches V–O antisymmetrically"}, {"frequency_cm-1": 716, "symmetry": "A′ (⊥ b)", "relative_intensity": 35, "raman_active": true, "kinetic_energy": "O 65%, V 33%", "motion": "stretches V–O antisymmetrically"}, {"frequency_cm-1": 803, "symmetry": "A′ (⊥ b)", "relative_intensity": 96, "raman_active": true, "kinetic_energy": "O 86%", "motion": "stretches V–O"}, {"frequency_cm-1": 939, "symmetry": "A′ (⊥ b)", "relative_intensity": 2, "raman_active": true, "kinetic_energy": "O 99%", "motion": "stretches V–O symmetrically"}, {"frequency_cm-1": 962, "symmetry": "A′ (⊥ b)", "relative_intensity": 4, "raman_active": true, "kinetic_energy": "O 84%, V 15%", "motion": "stretches V–O"}, {"frequency_cm-1": 971, "symmetry": "A′ (⊥ b)", "relative_intensity": 2, "raman_active": true, "kinetic_energy": "O 73%, V 27%", "motion": "stretches V–O antisymmetrically"}, {"frequency_cm-1": 1011, "symmetry": "A′ (⊥ b)", "relative_intensity": 0, "raman_active": true, "kinetic_energy": "O 91%", "motion": "stretches Nb–O"}]}}, "ground_state": {"method": "r²SCAN", "program": "dft", "energy_above_hull_meV_per_atom": 0, "magnetic_order": "none"}, "notes_on_the_results": {"notes": ["The second strongest line, at 547 cm⁻¹, is 96% as strong as the strongest, so a small error could make them change places. No line or strength counts as a value, since the structure is unstable.", "The Born charges, as means over directions and each element's atoms, are 2.67 for Sr, 8.75 for Nb, 4.50 for V and −2.65 for O. A line's dipole needn't follow from the mean Born charges, since their principal values run from −7.62 to −0.70 for O.", "An imaginary frequency means that in r²SCAN the crystal would distort along that vibration. Moving the atoms along the vibration at 41i cm⁻¹ would lower the space group to P1."]}, "run_times": {"this_property": ["r²SCAN DFPT Γ-point phonons, permittivity and Born charges with their ground state (16 atoms, 64 k-points, further k-points of its own for the field's response): 40 s on 16 vCPUs (AMD EPYC)."]}}